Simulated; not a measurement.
{"formula": "TlMnCl3", "space_group": "Pm-3m", "property": "the elastic constants, and the bulk, shear and Young's moduli", "method": {"name": "small strains, starting from the crystal as relaxed in revTPSS", "program": "VASP 6.6.1", "run_in": "revTPSS", "as_run": ["VASP strained the relaxed crystal, in revTPSS."], "in_general": "The cell is strained slightly along each independent direction, its atoms are relaxed, and the elastic constants are read from the stresses, in the ground state's own method and magnetic order. The moduli are Hill's means for a dense polycrystal at 0 K. They say how a perfect crystal gives at first, and nothing of when it yields or breaks. Our DFT code, VASP or ABINIT gives the forces and stresses, and our own scripts fit the constants to them. Outside our DFT code they also relax the atoms, and they correct VASP's stress for its cutoff."}, "notes": ["VASP strained the relaxed crystal, in revTPSS."], "caution": "Some of these results are doubtful; see the notes after them.", "values": {"bulk_modulus_in_GPa": null, "shear_modulus_in_GPa": null, "Young's_modulus_in_GPa": null}, "structure": {"cell": {"a": 4.99}, "sites": [["Tl", "1a", 0, 0, 0], ["Mn", "1b", 0.5, 0.5, 0.5], ["Cl", "3c", 0, 0.5, 0.5]], "relaxed_in": "revTPSS", "starting_structure": "a calculated one from the Materials Project"}, "notes_on_the_results": {"notes": ["Stiffness: no reliable result. A strained cell lies 0.5 meV per atom higher than it would if its stress were linear in the strain, so the stresses give no reliable elastic constants. That can happen where a strain lets an open shell's orbitals or spins settle into another state, or where the crystal is near an instability.", "A linear fit to the stresses all the same gives, in GPa, C₁₁ = 64.9, C₁₂ = 22.8, C₄₄ = 16.7 (atoms relaxed under strains of about 1%). Hill's mean of those gives a bulk modulus of 36.8 GPa and a shear modulus of 18.3 GPa. These numbers may be far off, and don't count as results."]}, "run_times": {"this_calculation": ["The learned potential PET-OMat, finite-difference Hessian to precondition DFT's relaxation, 3 runs (10 atoms): 1 s each on 4 vCPUs (Intel Xeon), summing to 3 s.", "VASP, revTPSS relaxation in a fixed cell for the elastic constants, 3 runs (10 atoms, 4×4×4 k-mesh, spin-polarised, 1 step): 2.4 to 3.6 min each on 16 vCPUs, summing to 9.5 min.", "Together these used 2.5 vCPU-hours."]}}